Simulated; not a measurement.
{"formula": "Sr3ZnPtO6", "space_group": "R-3c", "property": "point defect", "of": {"defect": "Co on Zn's site"}, "method": {"name": "r²SCAN supercell at one k-point, searched from several starting structures in PBEsol, relaxed in VASP, given its energies by single points in our DFT code, corrected for its size, and set against HSE06's band edges", "program": "VASP 6.6.1 for the supercells' structures, with our DFT code for their energies, our DFT code for the band edges and the permittivity, and pydefect 0.10.1 for the correction", "known_error": "Twenty-nine levels of Ti to Cu, nearly all in tetrahedral semiconductors, were 0.2 eV from measured ones on average, but both in gaps of over 3.5 eV were 0.8 too high; formation energies were 0.5 eV off for Schottky and Frenkel pairs, nearly all in halides, and a like calculation of neutral oxygen vacancies was 0.8 eV off. All those tests but the oxygen vacancies' had VASP's energies for the supercells, and not our DFT code's. The cells weren't relaxed again in our DFT code, which would usually change the energies only slightly. A capture's relaxation and emission peak are more sensitive to that."}, "notes": ["Charges from +3 to −1 were calculated, in a supercell of 66 atoms whose images lie 9.6 Å apart. There, at one mean-value k-point, away from Γ, VASP relaxed 28 defect structures with PBEsol, and then, with r²SCAN, the best at each charge that the defect held. A relaxation stops, often at its first step in the second functional, once it is predicted to gain under 4 meV more in the first or 8 meV in the second, and that gain is counted. One that runs out of steps may have up to 50 meV left. The size correction (after Kumagai and Oba) uses a static permittivity of 12.9 to 13.5 by axis.", "The remaining notes are on the crystal's structure and ground state.", "In our tests on compounds of Rh, Ir, Pd, Pt or Au with oxygen or a halogen, the gap in r²SCAN was typically 30 to 50% narrower than HSE06's, which may itself be too wide."], "caution": "Some of these results are doubtful; see the notes after them.", "structure": {"cell": {"a": 9.602, "c": 11.245}, "sites": [["Sr", "18e", 0.3644, 0, 0.25], ["Zn", "6a", 0, 0, 0.25], ["Pt", "6b", 0, 0, 0], ["O", "36f", 0.0202, 0.1727, 0.3861]], "relaxed_in": "r²SCAN", "starting_structure": "a measured one from the Crystallography Open Database"}, "values": {"host_band_gap_eV": 4.39, "stable_charges": [2, 1, 0, -1], "transition_levels": [{"charges": "+2/+1", "above_valence_band_eV": 0.22, "below_conduction_band_eV": 4.17}, {"charges": "+1/0", "above_valence_band_eV": 1.04, "below_conduction_band_eV": 3.35}, {"charges": "0/-1", "above_valence_band_eV": 3.45, "below_conduction_band_eV": 0.95}], "formation_energy_with_fermi_level_at_valence_band_top_eV": {"+2": -0.94, "+1": -0.72, "0": 0.32, "-1": 3.77}, "formation_energy_with_fermi_level_in_mid_gap_eV": 0.32, "growth_for_these_energies": {"favours_the_defect": "most", "chemical_potentials_from_elements_at_0_K_eV": {"Co": -1.37, "Zn": -1.98}, "in_equilibrium_with": ["solid Sr₄PtO₆ from the Materials Project", "solid CoPtO₂ from the Materials Project", "solid SrCo₂O₄ (structure by analogy)"]}, "unpaired_electrons": {"+2": 1, "+1": null, "0": 3, "-1": null}, "capture_of_a_carrier": {"charge_before": 1, "captures": "electron", "zero_phonon_line_eV": 3.35, "relaxation_energy_eV": null, "mean_phonon_energy_meV": null, "huang_rhys_factor": null, "classical_barrier_to_nonradiative_capture_eV": null, "emission_peak_if_radiative_eV": null, "emission_width_at_300_K_eV": null}}, "ground_state": {"method": "r²SCAN", "program": "our DFT code", "energy_above_hull_meV_per_atom": 0, "magnetic_order": "none"}, "notes_on_the_results": {"notes": ["Aligned by the mean electrostatic potential, HSE06's valence-band top lies 0.88 eV below r²SCAN's, and its conduction-band bottom 0.47 eV above r²SCAN's, whose gap is 3.04 eV with the supercell's settings. These values leave out spin–orbit coupling, which narrows the ground state's gap by 0.07 eV. Unless it is said below, a deep level stays put while those edges move, so its depth changes by that edge's shift.", "The formation energies and levels are from single points in our DFT code with r²SCAN, at the same k-point, on the structures that VASP relaxed: the perfect cell's and the defect's at charges of +3, +2, +1, 0 and −1. The elements' energies are our DFT code's too, as the chemical potentials are. The structures, the spins, the orbitals that decide which states count and the relaxation that follows a capture are VASP's. So are r²SCAN's own gap and band edges above, and the energy by which the perfect crystal traps a carrier, which therefore compares only roughly with the energies here.", "At a charge of +1, with four unpaired electrons and 75% of the atoms' spin on one Co, it has 6 O at 2.09 Å, where Zn had 6 O at 2.19 Å. At a charge of 0, with three unpaired electrons and 89% of the atoms' spin on one Co, it has 6 O at 2.10 to 2.24 Å, where Zn had 6 O at 2.19 Å. At a charge of +2, with one unpaired electron and 89% of the atoms' spin on one Co, it has 6 O at 1.95 to 2.02 Å, where Zn had 6 O at 2.19 Å. At a charge of −1, with two unpaired electrons and 90% of the atoms' spin on one Co, it has 4 O at 1.98 to 2.24 Å, where Zn had 6 O at 2.19 Å (of which 2 O are now 2.85 Å away), and lies 0.6 Å off the site.", "At a charge of +1 the defect can capture an electron from the conduction-band bottom, which frees 3.35 eV. The energy that the atoms then give to phonons is too sensitive to the small forces that were left on the initial structure, so it isn't given, and nor is what follows from it. Any error in HSE06's gap passes into these energies. Transitions within Co's own d or f shells weren't calculated. The electron is taken from its band's edge, though by this method it first traps itself in this crystal, by 1.25 eV, which would lower the zero-phonon line by as much.", "Where Co has a partly filled d or f shell, its levels are less sure, since r²SCAN misplaces such a shell. The spin isn't settled, since with two unpaired electrons the charge of +1 lies only about 0.06 eV higher than with four; and with four unpaired electrons the charge of −1 lies only about 0.03 eV higher than with two. That near the valence-band top, and at so high a charge, (+2/+1) may not lie in the gap at all, given the error of the correction for the cell's size.", "With the Fermi level at the valence-band top, the formation energy is 0.66 eV at a charge of +3. By these runs that charge is never stable, and in a larger cell the defect may not keep it.", "O₂ is taken as no richer than at 1000 K and 1 bar, and all else is at 0 K. With the Fermi level less than 0.72 eV above the valence-band top, or less than 0.62 eV below the conduction-band bottom, its energy is below zero, so it would form until it had pushed the Fermi level back.", "The level (+2/+1) lies inside r²SCAN's own valence band, and would leave the gap if it moved with that edge to HSE06's. By this method, the last hole at a charge of +2 is bound hardly more deeply, if at all, than one that traps itself in the perfect crystal, which gains 0.35 eV with its self-interaction avoided. So it may belong or pass to the host, and that charge may not be stable. By this method, the last electron at a charge of −1 is bound hardly more deeply, if at all, than one that traps itself in the perfect crystal, which gains 1.25 eV with its self-interaction avoided. So it may belong or pass to the host, and that charge may not be stable. Only the nearest neighbours are listed, so longer bonds may be left out. In such a compound of Pt, HSE06's gap may be too wide as well as too narrow, and the levels' depths err with it. The edges' error also passes into the formation energies of charged states, and of those with a shallow or localised carrier."]}, "run_times": {"this_property": ["Our DFT code, r²SCAN single point (22 atoms, 32 k-points): 11 s on 4 vCPUs (Intel Xeon).", "Our DFT code, HSE06 single point with band energies (22 atoms, 3×3×3 k-mesh, bands at 2 k-points): 35 s on 16 vCPUs (AMD EPYC).", "Our DFT code, r²SCAN single point with band energies (22 atoms, 80 k-points, bands at 4 k-points): 19 s on 4 vCPUs (Intel Xeon).", "Our DFT code, r²SCAN DFPT Γ-point phonons, permittivity and Born charges with their ground state (22 atoms, 32 k-points, further k-points of its own for the field's response): 57 s on 16 vCPUs (Intel Xeon).", "pydefect, finite-size charge corrections, 33 runs: 1 to 3 s each on 4 vCPUs (AMD EPYC), summing to 81 s.", "Our DFT code, r²SCAN single point, 6 runs (66 atoms, 1 k-point): from 41 s to 2.8 min (spin-polarised, charged cell) on 4 vCPUs (Intel Xeon), summing to 9.9 min.", "Its runs, timed or not, include those on the perfect crystal, and any on an element, but not those behind its hull of competing phases."]}}